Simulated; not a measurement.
{"formula": "CsNiF3", "space_group": "R-3m", "property": "refractive index and optical absorption", "method": {"name": "r²SCAN+U by independent particles, moved to HSE06's gap, without excitons, local fields, phonons or spin–orbit coupling", "program": "dft", "known_error": "We have no test on magnets, and in our tests on 54 other crystals with direct gaps over 1.2 eV, it missed the refractive index measured below the gap by 3% on average."}, "notes": ["In a magnet one shift for all transitions is crude, and those within an ion's own shell, which colour many such crystals, are missing.", "The onsets share the error of HSE06's gap. In our tests on 44 magnetic insulators of 3d metals, HSE06 missed the measured gap, mostly an edge of absorption, by 0.7 eV on average, and was usually too wide.", "The remaining notes are on the crystal's structure and ground state.", "In our tests on five chlorides and bromides, the gap in r²SCAN with a U was up to 1.5 eV too narrow. We have tested no fluoride, whose gap may be several eV too narrow.", "r²SCAN+U can choose the wrong magnetic order, or give one to a crystal that really has none."], "values": {"refractive_index_at_long_wavelengths": 1.57, "electronic_permittivity": 2.45, "refractive_index_at_589_nm": 1.58, "refractive_index_at_589_nm_by_polarisation": {"across c": 1.57, "along c": 1.59}, "birefringence_at_long_wavelengths": 0.011, "birefringence_at_589_nm": 0.011, "abbe_number": 73, "onset_of_direct_absorption_at_1_per_μm_eV": 6.29, "onset_above_band_gap_eV": 0.19, "onset_of_direct_absorption_at_10_per_μm_eV": 6.58, "direct_absorption_at_589_nm_per_μm": 0, "efficiency_of_an_ideal_solar_cell_0.5_μm_thick_by_direct_absorption_percent": 0.0}, "measured": ["Measured on CsNiF3 (P63/mmc): refractive index 1.5102 (at 589 nm, greatest principal value).", "Measured on CsNiF3 (P63/mmc): refractive index 1.4784 (at 589 nm, middle principal value)."], "structure": {"cell": {"a": 6.149, "c": 22.292}, "sites": [["Cs", "3a", 0, 0, 0], ["Cs", "6c", 0, 0, 0.2147], ["Ni", "3b", 0, 0, 0.5], ["Ni", "6c", 0, 0, 0.3793], ["F", "9e", 0.5, 0, 0], ["F", "18h", 0.1421, 0.8579, 0.5595]], "relaxed_in": "r²SCAN+U (U = 2.4 eV on Ni)", "starting_structure": "a calculated one from the Materials Project"}, "ground_state": {"method": "r²SCAN+U", "program": "dft", "energy_above_hull_meV_per_atom": 0, "magnetic_order": "antiferromagnetic"}, "notes_on_the_results": {"notes": ["Every transition is moved up by 1.11 eV, which makes the least direct gap 6.11 eV, as in HSE06. That is also its band gap, to within 0.02 eV.", "The transition across r²SCAN+U's least direct gap is forbidden or nearly so: its Kane energy 2|p|²/m is under 0.01 eV. The first transition at that point whose mean Kane energy is 1 eV or more lies 2.46 eV higher.", "Some polarisation reaches 1 per μm at 6.17 eV, and at 6.43 eV all of them do, a spread of 0.26 eV. By axis, it is first reached at 6.29 eV across c and 6.17 eV along c. In between, the strongest absorption falls back to 0.95 per μm, at 6.28 eV.", "Up to 13 eV, the mean ε₂, smoothed, has peaks of 0.67 at 6.8 eV, 0.96 at 8.0 eV, 1.3 at 9.3 eV and 1.6 at 10.9 eV."]}, "run_times": {"this_property": ["HSE06 single point with band energies (30 atoms, 16 k-points, bands at 2 k-points, spin-polarised): 84 s on 16 vCPUs (AMD EPYC).", "r²SCAN+U single point with independent-particle optics, 2 runs (30 atoms, 98 k-points, spin-polarised): 66 s (1 k-point for the optics, 91 empty bands) and 20 min (129 empty bands) on 16 vCPUs (AMD EPYC).", "Together these used 6.0 vCPU-hours."]}}